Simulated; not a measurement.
{"formula": "YTiO3", "space_group": "Cc", "property": "lattice thermal conductivity", "of": {"temperature_K": 300}, "method": {"name": "the phonons' Boltzmann equation with three-phonon, four-phonon and isotope scattering but none by spins, and wave-like tunnelling between branches, on forces from r²SCAN+U", "program": "The DFT code, phono3py 4.13 and FourPhonon 1.3, with our own scripts for the force constants", "known_error": "In our test of r²SCAN near 300 K on 44 crystals that are bonded in three dimensions, it lay typically 13% above single crystals' measured values and 50% above polycrystals', and one in ten was off by a factor of 2. None of those was a metal or a magnet, or held hydrogen."}, "notes": ["The crystal is taken as perfectly ordered, and any mixing of its elements on one kind of site, as in a solid solution, would usually lower the conductivity, and greatly if their masses differ widely.", "The conductivity is a mean over directions, for the perfect lattice as it is at 0 K, whether or not that survives to this temperature.", "The force constants were fitted to the forces in 128 randomly displaced supercells, with Born charges found by perturbation theory with PBEsol+U, on the crystal as relaxed in that, with a U of 4 eV on Ti.", "The forces are those of the antiferromagnetic state that was calculated, at 0 K. Heat that the spins carry is left out, and so is their scattering of phonons. That scattering would lower the lattice's part, above all where the spins are disordered. In our test at 300 K, MnF₂, MnO and MnTe, and NiO and Fe₂O₃ with a U, came out at 0.7 to 1.4 times their measured conductivities, but Cr₂O₃ at 3.4 times.", "The strongest bonds set the cubic forces' share, which says little of a loosely held atom.", "The carriers' medians are weighted by the heat that each mode carries, and that of the free path needn't be the product of the other two. These medians follow whichever modes still carry the heat, so more scattering can raise them.", "Branches are counted from the lowest at each wavevector.", "The phonons' mesh has 210 wavevectors, and a listed mode's share of the heat is that of all its equivalent wavevectors together. The modes nearest Γ also stand for the longer waves that the mesh misses, so their shares, and those of the lowest frequencies, depend on the mesh.", "Tunnelling between branches is in the conductivity, and is left out of the shares of the heat and of the medians.", "An element's sites are numbered in the order in which the structure lists them.", "The heat capacity and the diffusivity too are the vibrations' alone.", "Wavevectors q are in the reciprocal axes of the conventional cell.", "The remaining notes are on the crystal's structure and ground state.", "r²SCAN+U can choose the wrong magnetic order, or give one to a crystal that really has none.", "A U can give moments to a compound with one d electron that really has none, as it does the metal SrVO₃, and VO₂, whose ions really pair.", "With a U, an order of the d orbitals can distort a crystal far more than it really does."], "caution": "Some of these results are doubtful; see the notes after them.", "values": {"conductivity_W_per_m_K": 5.1, "conductivity_by_axis_W_per_m_K": {"a": 4.6, "b": 4.1, "c": 6.6}, "isotopically_pure_conductivity_W_per_m_K": 5.1, "conductivity_in_100_nm_grains_W_per_m_K": 3.3, "conductivity_by_axis_within_one_100_nm_grain_W_per_m_K": {"a": 3.0, "b": 2.8, "c": 4.1}, "frequency_below_which_heat_is_carried_in_100_nm_grains_cm-1": {"50%": 78, "90%": 191}, "percent_of_heat_by_the_lowest_three_branches_in_100_nm_grains": 62, "lattice_thermal_diffusivity_mm2_per_s": 2.0, "isochoric_heat_capacity_MJ_per_m3_K": 2.54, "heat_carriers": {"median_free_path_nm": 58, "median_speed_km_per_s": 3.8, "median_lifetime_ps": 12, "percent_of_heat_capacity_that_carries_half_the_heat": 0.35}, "frequency_below_which_heat_is_carried_cm-1": {"50%": 61, "90%": 152}, "percent_of_heat_by_frequency_cm-1": {"0 to 50": 40, "50 to 75": 23, "75 to 100": 21, "100 to 125": 4, "125 to 150": 2, "150 to 175": 3, "175 to 200": 2, "200 to 225": 1, "over 225": 5}, "percent_of_heat_by_branch": {"1": 23, "2": 33, "3": 17, "4": 4, "5": 9, "6": 0, "7 to 90": 14}, "modes_that_carry_the_most_heat": [{"branch": 2, "at": "q = (0, 0, 1/3)", "equivalent_wavevectors": 2, "frequency_cm-1": 42, "speed_km_per_s": 4.3, "lifetime_ps": 46, "percent_of_heat": 4.6}, {"branch": 3, "at": "q = (0, 0, 1/3)", "equivalent_wavevectors": 2, "frequency_cm-1": 72, "speed_km_per_s": 7.2, "lifetime_ps": 16, "percent_of_heat": 4.6}, {"branch": 2, "at": "q = (1/5, 0, 0)", "equivalent_wavevectors": 2, "frequency_cm-1": 28, "speed_km_per_s": 4.4, "lifetime_ps": 70, "percent_of_heat": 4.1}, {"branch": 2, "at": "q = (1/5, 1/7, 0)", "equivalent_wavevectors": 4, "frequency_cm-1": 43, "speed_km_per_s": 4.1, "lifetime_ps": 27, "percent_of_heat": 3.1}, {"branch": 1, "at": "q = (0, 0, 1/3)", "equivalent_wavevectors": 2, "frequency_cm-1": 41, "speed_km_per_s": 4.1, "lifetime_ps": 33, "percent_of_heat": 3.1}, {"branch": 3, "at": "q = (1/5, 0, 0)", "equivalent_wavevectors": 2, "frequency_cm-1": 42, "speed_km_per_s": 6.6, "lifetime_ps": 23, "percent_of_heat": 3.1}, {"branch": 2, "at": "q = (0, 1/7, 0)", "equivalent_wavevectors": 2, "frequency_cm-1": 33, "speed_km_per_s": 4.1, "lifetime_ps": 43, "percent_of_heat": 3.0}, {"branch": 2, "at": "q = (0, 1/7, 1/3)", "equivalent_wavevectors": 4, "frequency_cm-1": 51, "speed_km_per_s": 4.0, "lifetime_ps": 22, "percent_of_heat": 2.9}], "heat_capacity_weighted_anharmonic_linewidth_percent_of_frequency": 2.2, "cubic_forces_at_classical_thermal_displacements_percent_of_harmonic": 16, "four_phonon_percent_of_heat_carrying_phonons_scattering": 4, "tunnelling_percent_of_conductivity": 13}, "structure": {"cell": {"a": 10.591, "b": 6.117, "c": 11.811, "beta": 90.35}, "sites": [["Y", "4a", 0, 0.0021, 0], ["Y", "4a", 0.1618, 0.4982, 0.4586], ["Y", "4a", 0.3275, 0.0033, 0.0019], ["Ti", "4a", 0.1846, 0.1871, 0.7336], ["Ti", "4a", 0.3304, 0.3902, 0.2338], ["Ti", "4a", 0.4692, 0.1922, 0.734], ["O", "4a", 0.0047, 0.0045, 0.7166], ["O", "4a", 0.0064, 0.345, 0.0734], ["O", "4a", 0.158, 0.492, 0.2585], ["O", "4a", 0.1631, 0.1481, 0.9036], ["O", "4a", 0.1641, 0.193, 0.5625], ["O", "4a", 0.3184, 0.3535, 0.0717], ["O", "4a", 0.3299, 0.0105, 0.2122], ["O", "4a", 0.3444, 0.3228, 0.3923], ["O", "4a", 0.4808, 0.1782, 0.8961]], "relaxed_in": "r²SCAN+U (U = 1.4 eV on Ti)", "starting_structure": "a calculated one from the Alexandria database"}, "ground_state": {"method": "r²SCAN+U", "program": "dft", "energy_above_hull_meV_per_atom": 43, "magnetic_order": "antiferromagnetic", "kind_of_order_is_decided_in_this_method": false}, "notes_on_the_results": {"notes": ["Those differ slightly, which adds to the error of any difference between the runs, and can by itself fail a check.", "The conductivity would be 3% higher without four-phonon scattering, and unchanged in the relaxation-time approximation.", "Our own correction for the longest sound waves, which phono3py's mesh samples poorly, gives 19% of the conductivity.", "The grains' walls are taken to scatter every phonon. The conductivity in grains includes 0.64 W/(m K) of tunnelling, which was calculated again with the walls' scattering added to the modes' widths. The values by axis within one grain include tunnelling.", "Tunnelling isn't calculated again for the mean values without four-phonon scattering and with one isotope of each element, but is held at 0.64 W/(m K).", "By the fitted force constants, the lowest optical mode at Γ is 91 cm⁻¹, moving the atoms mostly along b, with 83% of its kinetic energy on Y (30% on Y1 and 29% on Y3) and 15% on O; and the lowest mode of the waves that double the cell, at q = (0, 0, 1/2), is 59 cm⁻¹, moving the atoms mostly along b, with 55% of its kinetic energy on Y (18% on Y2 and 18% on Y1), 23% on Ti and 22% on O. A mode can be low because its atoms are heavy, so these shares needn't show which atom is held most loosely.", "A separate calculation of its harmonic spectrum, by frozen waves, found no imaginary mode at its own wavevectors.", "The remaining notes are on the crystal's structure and ground state.", "The crystal's relaxation began in space group P6_3cm with 30 atoms in the primitive cell, and didn't keep that symmetry.", "The crystal lies 43 meV per atom above another structure of this formula, a measured one (COD 2101923) in space group Pnma.", "The magnetic order is undecided, since the lowest states are too close to rank with confidence."]}, "run_times": {"this_property": ["Drawing of randomly displaced supercells: 6 s on 4 vCPUs (Intel Xeon).", "r²SCAN+U single point, 142 runs (spin-polarised): from 63 s (90 atoms, 6 k-points) to 14 min (150 atoms, 6 k-points) on 16 vCPUs, summing to 9.5 h.", "r²SCAN+U single point (120 atoms, 6 k-points, spin-polarised): 12 min on 16 vCPUs (AMD EPYC).", "r²SCAN+U single point, 3 runs (spin-polarised): from 51 min (150 atoms, 4 k-points) to 7.0 h (150 atoms, 6 k-points) on 32 vCPUs (Intel Xeon), summing to 9.1 h.", "r²SCAN+U single point, with its SCF unconverged, 3 runs (spin-polarised): from 16 min (120 atoms, 2×2×2 k-mesh) to 37 min (150 atoms, 6 k-points) on 16 vCPUs (AMD EPYC), summing to 79 min.", "PBEsol+U single point, 3 runs (30 atoms, spin-polarised): from 23 s (32 k-points) to 64 s (96 k-points) on 16 vCPUs, summing to 1.9 min.", "PBEsol+U search for the lowest filling of the orbitals (30 atoms, 9 k-points, spin-polarised, light settings): 1.8 min on 4 vCPUs (AMD EPYC).", "PBEsol+U relaxation (30 atoms, 32 k-points, spin-polarised, 9 steps): 3.2 min on 16 vCPUs (Intel Xeon).", "PBEsol+U single point with band energies, 3 runs (30 atoms, 96 k-points, spin-polarised): from 59 s (bands at 30 k-points) to 2.4 min (bands at 70 k-points) on 16 vCPUs, summing to 5.7 min.", "PBEsol+U DFPT permittivity and Born charges with their ground state (30 atoms, 50 k-points, further k-points of its own for the field's response, spin-polarised): 12 min on 16 vCPUs (Intel Xeon).", "phono3py and FourPhonon, phonon Boltzmann transport with three-phonon scattering and randomly sampled four-phonon processes, after a fit of force constants to given forces (30 atoms, 210 three-phonon q-points): 33 min on 32 vCPUs (AMD EPYC).", "Together these used 491 vCPU-hours."]}}